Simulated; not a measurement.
{"formula": "Ca2C", "space_group": "P4/mmm", "property": "electric field gradients and quadrupole couplings", "method": {"name": "r²SCAN", "program": "dft", "known_error": "In our tests on 74 crystals, 83 quadrupole couplings of various elements lay typically 10% from the measured ones, and within 25% four times in five, though small ones can be far off."}, "notes": ["The gradients are for atoms at rest. Vzz is the tensor's principal value of largest size. A coupling is the size of eQVzz/h, for the isotope's tabulated quadrupole moment Q (Stone, IAEA, INDC(NDS)-0833, 2021). A site's number counts its element's sites in the structure's order."], "caution": "Some of these results are doubtful; see the notes after them.", "values": {"sites": {"Ca1": {"Vzz_1e21_V_per_m2": -0.38, "asymmetry": 0.0, "Vzz_axis": "along c", "isotope": "43Ca", "quadrupole_coupling_size_MHz": 0.379, "highest_NQR_line_MHz": 0.081}, "Ca2": {"Vzz_1e21_V_per_m2": 2.34, "asymmetry": 0.0, "Vzz_axis": "along c", "isotope": "43Ca", "quadrupole_coupling_size_MHz": 2.31, "highest_NQR_line_MHz": 0.494}, "Ca3": {"Vzz_1e21_V_per_m2": -4.88, "asymmetry": 0.0, "Vzz_axis": "along c (towards a neighbouring C)", "isotope": "43Ca", "quadrupole_coupling_size_MHz": 4.81, "highest_NQR_line_MHz": 1.03}, "C": {"Vzz_1e21_V_per_m2": -5.84, "asymmetry": 0.0}}}, "structure": {"cell": {"a": 3.743, "c": 12.15}, "sites": [["Ca", "1a", 0, 0, 0], ["Ca", "1b", 0, 0, 0.5], ["Ca", "2h", 0.5, 0.5, 0.2458], ["C", "2h", 0.5, 0.5, 0.447]], "relaxed_in": "r²SCAN", "starting_structure": "a calculated one from the Open Quantum Materials Database"}, "ground_state": {"method": "r²SCAN", "program": "dft", "energy_above_hull_meV_per_atom": 87, "magnetic_order": "none"}, "notes_on_the_results": {"notes": ["At C, a coarser mesh of k-points may change the gradient by up to a quarter, or by 0.04 × 10²¹ V/m² where it is small."]}, "run_times": {"this_property": ["r²SCAN single point with electric field gradients (6 atoms, 2,312 k-points): 6 s on 16 vCPUs (AMD EPYC).", "r²SCAN single point with electric field gradients (6 atoms, 1,152 k-points): 9 s on 4 vCPUs (AMD EPYC).", "Together these used 2.2 vCPU-minutes."]}}